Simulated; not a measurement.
{"formula": "Sr3Ir4Ge4", "space_group": "I-43m", "property": "plasma frequency and Fermi velocity", "method": {"name": "r²SCAN", "program": "The DFT code and BoltzTraP2 26.3.1", "known_error": "In our tests on 28 metals, its plasma frequencies missed the measured ones by 13% in the median and were mostly too high, most of all in the magnets Fe and FeSn, at 1.7 and 2.6 times the measured."}, "notes": ["BoltzTraP2 interpolated the bands from 104 irreducible k-points. The sums over the Fermi surface are at 300 K, without spin–orbit coupling. The plasma frequency is Drude's, unscreened. All electrons are taken to have one mean free path λ, which isn't calculated. Correlations that make electrons heavier are left out."], "values": {"plasma_frequency_eV": 2.14, "rms_fermi_velocity_1e5_m_per_s": 2.24, "resistivity_times_mean_free_path_1e-16_ohm_m2": 30.6}, "structure": {"cell": {"a": 7.71}, "sites": [["Sr", "6b", 0, 0.5, 0.5], ["Ir", "8c", 0.1328, 0.1328, 0.1328], ["Ge", "8c", 0.3127, 0.3127, 0.3127]], "relaxed_in": "r²SCAN", "starting_structure": "a calculated one, made by putting other elements into a structure from the Materials Project or the Crystallography Open Database and relaxing it with the learned potential PET-OMat"}, "ground_state": {"method": "r²SCAN", "program": "dft", "energy_above_hull_meV_per_atom": 0, "magnetic_order": "none"}, "notes_on_the_results": {"notes": ["On their own k-mesh, these sums have 0.73 states per eV and atom at the Fermi level."]}, "run_times": {"this_property": ["r²SCAN single point with band energies, 2 runs (11 atoms, 6×6×6 k-mesh): 17 s (bands at 20 k-points) and 25 s (bands at 47 k-points) on 4 vCPUs (AMD EPYC).", "r²SCAN single point with band energies, 3 runs (11 atoms, 6×6×6 k-mesh): from 13 s (bands at 104 k-points) to 36 s (bands at 320 k-points) on 16 vCPUs (AMD EPYC), summing to 80 s.", "BoltzTraP2, band interpolation and Boltzmann transport, 3 runs (11 atoms, 3 bands): from 2 s (47 irreducible k-points) to 3 s (104 irreducible k-points) on 4 vCPUs (AMD EPYC), summing to 8 s.", "Together these used 25 vCPU-minutes."]}}